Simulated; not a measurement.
{"formula": "MnFeTi(PO4)3", "space_group": "R3c", "property": "electric field gradients and quadrupole couplings", "method": {"name": "r²SCAN+U (U = 1.7 eV on Mn, 2.5 eV on Fe and 1.4 eV on Ti)", "program": "dft", "known_error": "In our tests on 74 crystals, none a known magnet or with a U, 83 quadrupole couplings lay typically 10% from the measured ones, but small ones can be far off, and in four salts with nearly degenerate d orbitals Fe's Mössbauer splittings were mostly 1.6 to 3 times too large."}, "notes": ["The gradients are for atoms at rest. Vzz is the tensor's principal value of largest size. A coupling is the size of eQVzz/h, for the isotope's tabulated quadrupole moment Q (Stone, IAEA, INDC(NDS)-0833, 2021). A site's number counts its element's sites in the structure's order.", "The gradients are those of the magnetic state, whose order, uneven filling of the orbitals or slight distortion can give a site a gradient or an asymmetry that the structure's symmetry forbids. Where it makes a site's atoms differ, the largest is given. An NQR line leaves out the hyperfine field of that order, which would split it.", "The remaining notes are on the crystal's structure and ground state.", "In our tests on oxides, the gap in r²SCAN with a U missed measured ones by 0.5 eV on average, and was about as often too wide as too narrow.", "r²SCAN+U can choose the wrong magnetic order, or give one to a crystal that really has none."], "structure": {"cell": {"a": 8.572, "c": 20.961}, "sites": [["Mn", "6a", 0, 0, -0.0001], ["Fe", "6a", 0, 0, 0.1431], ["Ti", "6a", 0, 0, 0.3526], ["P", "18b", -0.0013, 0.2929, 0.2468], ["O", "18b", 0.0213, 0.1834, 0.9196], ["O", "18b", 0.1413, 0.4674, 0.8539], ["O", "18b", 0.1454, 0.4766, 0.9737], ["O", "18b", 0.1658, 0.4809, 0.2429]], "relaxed_in": "r²SCAN+U (U = 1.7 eV on Mn, 2.5 eV on Fe and 1.4 eV on Ti)", "starting_structure": "a calculated one from the Materials Project"}, "values": {"sites": {"Mn": {"Vzz_1e21_V_per_m2": -3.73, "asymmetry": 0.0, "Vzz_axis": "along c", "isotope": "55Mn", "quadrupole_coupling_size_MHz": 29.8, "highest_NQR_line_MHz": 8.93}, "Fe": {"Vzz_1e21_V_per_m2": 1.6, "asymmetry": 0.0}, "Ti": {"Vzz_1e21_V_per_m2": 0.191, "asymmetry": 0.0, "isotope": "49Ti", "quadrupole_coupling_size_MHz": 1.14, "highest_NQR_line_MHz": 0.244}, "P": {"Vzz_1e21_V_per_m2": 1.83, "asymmetry": 0.73}, "O1": {"Vzz_1e21_V_per_m2": 9.32, "asymmetry": 0.65, "isotope": "17O", "quadrupole_coupling_size_MHz": 5.77, "highest_NQR_line_MHz": 1.62}, "O2": {"Vzz_1e21_V_per_m2": 9.95, "asymmetry": 0.15, "isotope": "17O", "quadrupole_coupling_size_MHz": 6.16, "highest_NQR_line_MHz": 1.84}, "O3": {"Vzz_1e21_V_per_m2": 9.87, "asymmetry": 0.08, "isotope": "17O", "quadrupole_coupling_size_MHz": 6.11, "highest_NQR_line_MHz": 1.83}, "O4": {"Vzz_1e21_V_per_m2": 9.54, "asymmetry": 0.6, "isotope": "17O", "quadrupole_coupling_size_MHz": 5.91, "highest_NQR_line_MHz": 1.67}}}, "ground_state": {"method": "r²SCAN+U", "program": "dft", "energy_above_hull_meV_per_atom": 0, "magnetic_order": "antiferromagnetic"}, "notes_on_the_results": {"notes": ["By Löwdin's projections, Mn's d orbitals hold 5.17 electrons, and dxy + dx²−y² − (dxz + dyz)/2 − dz² is −0.01, with z along the axis of Vzz. These counts move charge from anions to cations, so they compare only between sites with like neighbours, and to about 0.03 electron. A positive imbalance makes Vzz more positive, but uneven p orbitals, which aren't counted, often outweigh it."]}, "run_times": {"this_property": ["r²SCAN+U single point with electric field gradients (36 atoms, 108 k-points, spin-polarised): 68 s on 16 vCPUs (AMD EPYC).", "r²SCAN+U single point (36 atoms, 108 k-points, spin-polarised): 78 s on 16 vCPUs (AMD EPYC).", "Together these used 39 vCPU-minutes."]}}